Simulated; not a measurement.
{"step": "Si–F → bare Si + F in a nearby bond", "site": "a dangling bond on Si, backed by three C", "place": "0.8 Å into the 4H-SiC from interface 1, the Si face, (0001), of 4H-SiC under SiO₂", "stack": "SiO₂ on the polar faces of 4H-SiC", "series": ["F that leaves one passivated site, to end in a nearby bond (at H183, a dangling bond on Si, backed by three C) in a stack of SiO₂ on the polar faces of 4H-SiC, by the charge", "the step X–F → bare X + F in a nearby bond (X is the site's own atom), at the dangling bonds in a stack of SiO₂ on the polar faces of 4H-SiC"], "model": "The clean cell has 282 atoms and is 11.1 × 11.1 Å in the plane. It repeats 15 Å of 4H-SiC and 11 Å of amorphous SiO₂, with no vacuum. In the plane the 4H-SiC has r²SCAN's lattice constant (a = 3.078 Å). The film is one small, fully bonded network of about 2.2 g/cm³, which stands in for the glass. Interface 1 has 11 Si–O bonds to the film, with one C adatom on three Si. Interface 2 has eight C–Si and three C–O bonds to the film. The cell is one of 48 networks that were annealed by switching bonds under a model of springs, with eight H atoms on chosen sorts of site. The learned potential PET-MAD relaxed the lowest, and r²SCAN chose among eight for a low energy, a clean gap, a small field in the channel and a usual density. The cell was aged until 47 anneals and pushes with PET-MAD proposed nothing that r²SCAN put 0.01 eV lower. r²SCAN then relaxed its atoms and its period. A real interface has many local structures, and this is only one.", "method": "Plane-wave PAW DFT in our DFT code, with waves that fade out about a cutoff of 510 eV and end at 561, the one k-point (¼, ¼, ¼) and 0.01 eV of Gaussian smearing. A model of springs sketched routes for this step, with its possible partners and the sides from which they meet. A learned potential followed those, and proposed 2 routes. The meta-GGA r²SCAN took a single point at each one's top, and relaxed the ends of the lowest 1, with all atoms free in a fixed lattice. It ran a climbing-image nudged elastic band of five inner images on 1 of them. The screened hybrid HSE06 then relaxed that route's ends and band again. The values in the double range-separated hybrid HISS are single points on HSE06's structures. The values in the GGA RPBE are single points on r²SCAN's structures. The periodic images of each stage's fitted dipole are removed by this study's own model of layered dielectrics. Every functional's start, top and end were solved with a search for lower electronic states. This is one step at one site of one model, and another mechanism can be lower. The energies have no vibrations, tunnelling or temperature.", "known_errors": "Against 10 measured activation energies of H₂'s reaction with dangling bonds and of the H's loss, with zero-point terms, HSE06 was 0.35 eV off on average (16% of their size). That missed our marks, but beat predicting no change between like cases. The others' mean misses were: HISS 0.36 eV (17%), r²SCAN 0.39 eV (18%). At the Si and Ge of a channel, its barriers counted from H₂ in the gas were on average 0.33 eV too low (21%), and its energies to free an H atom 0.48 eV too high (18%). Some of the measured barriers count from H₂ dissolved in the oxide, which could move that first error by 0.1 eV (6%) either way. Those are all in Si, SiGe, SiC or SiO₂, and no other material's, passivant's or step's energy was checked. In 162 cases drawn at random, a wider search from another seed found a top over 0.1 eV lower in r²SCAN for 11, by up to 1.05 eV (65% of its barrier). In 124 cases, VASP's r²SCAN barrier on the same structures differed by 0.01 eV on average (0.9%). A site alone was relaxed once from the clean stack's structure, with no search for lower forms. ", "notes": ["In HSE06 and r²SCAN F283 ends on Si178 alone, and not midway in a bond."], "conventions": "The reaction energy is the end's less the start's. Each is this route's own local minimum, with the reactants or the products side by side, and their lowest form can lie well under it. Atoms keep their numbers in the clean stack, but for added ones and the site's own H, which follow those, and z runs across the layers. Each near atom is given in one periodic image, so a bond may cross the cell's edge. An IAO charge is an atom's charge in our DFT code's intrinsic atomic orbitals.", "bonds_in_HSE06": {"broken": ["Si171–F283"], "formed": ["Si178–F283"]}, "barrier_eV": {"HSE06": 1.93, "HISS": 2.1, "r²SCAN": 1.89, "RPBE": 1.57}, "reverse_barrier_eV": {"HSE06": 0.32, "HISS": 0.33, "r²SCAN": 0.32, "RPBE": 0.27}, "reaction_energy_eV": {"HSE06": 1.61, "HISS": 1.77, "r²SCAN": 1.56, "RPBE": 1.29}, "agreement_of_the_functionals": {"spread_of_the_barrier": "0.53 eV, or 27% of HSE06's barrier", "all_give_the_reaction_energy_one_sign": true}, "paths": {"HSE06": {"distance_along_it_angstrom": [0.0, 0.56, 1.06, 1.64, 2.15, 2.61, 3.03], "uncorrected_energy_eV": [0.0, 0.18, 0.55, 1.28, 1.93, 1.7, 1.61], "lengths_angstrom": {"C153–F283": [2.63, 2.52, 2.44, 2.35, 2.37, 2.48, 2.59], "Si171–F283": [1.59, 1.59, 1.61, 1.76, 2.25, 2.75, 3.04], "Si178–F283": [3.5, 3.19, 2.86, 2.35, 1.91, 1.7, 1.67]}}, "r²SCAN": {"distance_along_it_angstrom": [0.0, 0.49, 1.11, 1.62, 2.18, 2.61, 3.07], "uncorrected_energy_eV": [0.0, 0.13, 0.59, 1.17, 1.89, 1.67, 1.57], "lengths_angstrom": {"C153–F283": [2.64, 2.55, 2.44, 2.37, 2.39, 2.48, 2.6], "Si171–F283": [1.59, 1.59, 1.62, 1.73, 2.25, 2.72, 3.04], "Si178–F283": [3.51, 3.25, 2.84, 2.42, 1.93, 1.72, 1.67]}}}, "rates": {"about": "Estimates as (kT/h) exp(−barrier/kT), with any zero-point term above, and with no entropy or tunnelling. They are for atoms that already lie as at that end, so the supply of a reactant isn't in them. A barrier under 0.15 eV has none, nor has a path with no top between its ends, or an end that is held or that lies over a dip. The isotope ratio is from the harmonic partition functions of the modes above. An error of 0.1 eV is a factor of 18 at 125 °C, and of 6 at 400 °C.", "forward at 125 °C": {"log10_per_second": {"HSE06": -11.5, "HISS": -13.7, "r²SCAN": -11.0, "RPBE": -7.0}, "spread_in_decades": 6.7}, "forward at 400 °C": {"log10_per_second": {"HSE06": -1.3, "HISS": -2.6, "r²SCAN": -1.0, "RPBE": 1.4}, "spread_in_decades": 4.0}, "reverse at 125 °C": {"log10_per_second": {"HSE06": 8.9, "HISS": 8.7, "r²SCAN": 8.9, "RPBE": 9.5}, "spread_in_decades": 0.8}, "reverse at 400 °C": {"log10_per_second": {"HSE06": 10.8, "HISS": 10.7, "r²SCAN": 10.8, "RPBE": 11.1}, "spread_in_decades": 0.4}}, "electrons_in_HSE06": {"gap of 4H-SiC, eV": 3.13, "start": {"iao_charges": {"F283": -0.52, "Si171": 1.34, "C153": -1.07, "Si178": 1.01}}, "top": {"iao_charges": {"F283": -0.56, "Si171": 1.23, "C153": -1.08, "Si178": 1.14}, "localised orbitals over the valence edge of 4H-SiC": [{"eV": 3.03, "spin": "both", "filling": 0.0, "largest_shares": {"Si171": 0.37, "C156": 0.07, "F283": 0.06}}]}, "end": {"iao_charges": {"F283": -0.58, "Si171": 1.2, "C153": -1.06, "Si178": 1.23}, "localised orbitals over the valence edge of 4H-SiC": [{"eV": 2.71, "spin": "both", "filling": 0.0, "largest_shares": {"Si171": 0.39}}]}}, "ends_in_HSE06": {"start": [{"atom": "F283", "bonds_angstrom": {"Si171": 1.59}}, {"atom": "Si171", "bonds_angstrom": {"F283": 1.59, "C156": 1.863, "C153": 1.865, "C155": 1.886}, "bond_angles_degrees": [98.8, 105.4, 109.2, 113.3, 114.3, 115.3]}, {"atom": "C153", "bonds_angstrom": {"Si179": 1.856, "Si171": 1.865, "Si138": 1.895, "Si178": 1.929}, "bond_angles_degrees": [106.6, 107.4, 107.6, 108.1, 109.1, 117.6]}, {"atom": "Si178", "bonds_angstrom": {"C160": 1.838, "C152": 1.923, "C153": 1.929, "C181": 1.991}, "bond_angles_degrees": [74.4, 103.8, 108.1, 109.3, 126.3, 126.6]}], "end": [{"atom": "F283", "bonds_angstrom": {"Si178": 1.668}}, {"atom": "Si171", "bonds_angstrom": {"C153": 1.811, "C156": 1.822, "C155": 1.826}, "bond_angles_degrees": [115.2, 117.1, 120.2]}, {"atom": "C153", "bonds_angstrom": {"Si171": 1.811, "Si179": 1.849, "Si138": 1.926, "Si178": 2.014}, "bond_angles_degrees": [99.5, 106.6, 106.8, 113.4, 114.2, 116.0]}, {"atom": "Si178", "bonds_angstrom": {"F283": 1.668, "C160": 1.941, "C152": 1.988, "C153": 2.014, "C181": 2.052}}]}, "near_atoms_in_HSE06_angstrom": {"start": {"F283": [0.77, 1.48, 0.09], "Si178": [-1.24, -0.93, -1.47], "Si171": [1.06, 1.35, -1.47], "C153": [-0.63, 0.81, -2.03], "O226": [1.67, -1.23, 0.36], "O264": [2.25, 0.98, 1.9], "Si211": [2.1, -0.62, 1.81], "C152": [0.23, -2.1, -1.9], "Si168": [1.91, -1.53, -1.26], "O277": [-1.92, 2.21, 0.15], "C181": [-2.71, -1.31, -0.18], "C155": [2.44, 0.15, -1.94], "Si179": [-1.84, 2.09, -1.47], "H182": [-2.73, -1.27, 0.9], "C160": [-2.69, -1.39, -2.5], "C156": [1.54, 3.07, -2.02], "Si176": [-3.79, -0.29, -1.52], "Si220": [2.77, 2.51, 1.82], "Si138": [-0.6, 0.84, -3.93], "Si175": [-3.07, -2.84, -1.44], "C163": [-3.54, 1.54, -2.03], "O241": [3.0, 3.18, 0.34], "C123": [0.72, -0.38, -4.49], "Si140": [2.43, 0.12, -3.86], "Si141": [1.56, 3.08, -3.9]}, "top, those over 0.1 Å from the start": {"F283": [0.0, 0.0, 0.0], "Si178": [-1.14, -0.83, -1.29], "Si171": [1.03, 1.25, -1.56], "C153": [-0.65, 0.87, -2.11], "O226": [1.98, -1.47, 0.37], "O264": [2.03, 1.06, 1.45], "Si211": [2.09, -0.56, 1.71], "C160": [-2.61, -1.34, -2.44], "C156": [1.53, 3.02, -1.93], "O241": [3.03, 3.3, 0.36]}, "end, those over 0.1 Å from the start": {"F283": [-0.42, -0.45, 0.25], "Si178": [-1.18, -0.9, -1.17], "Si171": [1.12, 1.32, -1.67], "O226": [1.94, -1.42, 0.35], "O264": [1.97, 1.07, 1.41], "Si211": [2.06, -0.54, 1.7], "C181": [-2.88, -1.38, -0.13], "H182": [-3.01, -1.38, 0.95], "C160": [-2.59, -1.34, -2.42], "Si220": [2.68, 2.52, 1.73], "O241": [3.02, 3.3, 0.34]}}, "run_times": ["r²SCAN relaxation in our DFT code (282 atoms): 48 s on 16 vCPUs (AMD EPYC).", "r²SCAN single point with a search for lower states in our DFT code, 5 runs (282 atoms): 100 to 281 s each on 16 vCPUs (AMD EPYC, Intel Xeon).", "sketches of the reaction's routes from a model of springs: 5 s on 2 vCPUs (AMD EPYC).", "searches for saddles and their ends with a learned potential, and not DFT (282 atoms): 33 s on one shared H100.", "r²SCAN single point in our DFT code, 2 runs (282 atoms): 33 to 40 s each on 16 vCPUs (AMD EPYC).", "r²SCAN relaxation of a reaction's end in our DFT code, 3 runs (282 atoms): 43 to 212 s each on 16 vCPUs (AMD EPYC, Intel Xeon).", "r²SCAN elastic band in our DFT code (282 atoms): 597 s on 16 vCPUs (AMD EPYC 9755).", "HSE06 relaxation in our DFT code (282 atoms): 221 s on 16 vCPUs (AMD EPYC).", "HSE06 single point with a search for lower states in our DFT code (282 atoms): 29 s on one H200.", "HSE06 relaxation of a reaction's end in our DFT code, 2 runs (282 atoms): 232 to 293 s each on 16 vCPUs (AMD EPYC, Intel Xeon).", "HSE06 elastic band in our DFT code (282 atoms): 1,992 s on 32 vCPUs (Intel Xeon).", "HSE06 single point with a search for lower states in our DFT code, 3 runs (282 atoms): 516 to 1,424 s each on 32 vCPUs (AMD EPYC, Intel Xeon).", "HSE06 relaxation of a reaction's end in our DFT code (282 atoms): 15 s on one H100.", "HSE06 single point with a search for lower states in our DFT code (282 atoms): 31 s on one H100.", "HISS single point with a search for lower states in our DFT code, 3 runs (282 atoms): 522 to 1,066 s each on 32 vCPUs (AMD EPYC, Intel Xeon).", "HISS single point with a search for lower states in our DFT code (282 atoms): 53 s on one H200.", "HISS single point with a search for lower states in our DFT code (282 atoms): 45 s on one H100.", "RPBE single point with a search for lower states in our DFT code, 5 runs (282 atoms): 82 to 157 s each on 16 vCPUs (AMD EPYC, AMD EPYC 9755, Intel Xeon, Intel Xeon 6975P-C)."]}